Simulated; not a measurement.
{"formula": "LaS", "space_group": "Fm-3m", "property": "the elastic constants, and the bulk, shear and Young's moduli", "method": {"name": "small strains, starting from the crystal as relaxed in MS2", "program": "VASP 6.6.1", "run_in": "MS2", "as_run": ["VASP strained the relaxed crystal, in MS2."], "in_general": "The cell is strained slightly along each independent direction, its atoms are relaxed, and the elastic constants are read from the stresses, in the ground state's own method and magnetic order. The moduli are Hill's means for a dense polycrystal at 0 K. They say how a perfect crystal gives at first, and nothing of when it yields or breaks. Our DFT code, VASP or ABINIT gives the forces and stresses, and our own scripts fit the constants to them. Outside our DFT code they also relax the atoms, and they correct VASP's stress for its cutoff."}, "notes": ["VASP strained the relaxed crystal, in MS2."], "caution": "Some of these results are doubtful; see the notes after them.", "structure": {"cell": {"a": 5.852}, "sites": [["La", "4a", 0, 0, 0], ["S", "4b", 0.5, 0.5, 0.5]], "relaxed_in": "MS2", "starting_structure": "a measured one from the Crystallography Open Database"}, "values": {"bulk_modulus_in_GPa": 87, "shear_modulus_in_GPa": 42, "Young's_modulus_in_GPa": 107}, "notes_on_the_results": {"notes": ["Elastic constants in GPa (atoms relaxed under strains of about 2%): C₁₁ = 210, C₁₂ = 24.8, C₄₄ = 22.6.", "A polycrystal, by Hill's mean: bulk modulus 86.7 GPa, shear modulus 41.5 GPa, Young's modulus 107 GPa, Poisson's ratio 0.29. The crystal is so anisotropic that the mean is only a rough guide, since Reuss's and Voigt's bounds put the shear modulus between 32.4 and 50.7 GPa."]}, "run_times": {"this_calculation": ["The learned potential PET-OMat, finite-difference Hessian to precondition DFT's relaxation, 2 runs (2 atoms): 1 s each on 4 vCPUs (Intel Xeon).", "VASP, MS2 relaxation in a fixed cell for the elastic constants, 2 runs (2 atoms, 20×20×20 k-mesh, 1 step): 2.4 to 3.9 min each on 16 vCPUs (Intel Xeon).", "Together these used 1.7 vCPU-hours."]}}